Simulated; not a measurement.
{"formula": "CaN2I2", "space_group": "C2/m", "property": "electric field gradients and quadrupole couplings", "method": {"name": "r²SCAN+rVV10", "program": "dft", "known_error": "In our tests on 74 crystals, 83 quadrupole couplings of various elements lay typically 10% from the measured ones, and within 25% four times in five, though small ones can be far off."}, "notes": ["The gradients are for atoms at rest. Vzz is the tensor's principal value of largest size. A coupling is the size of eQVzz/h, for the isotope's tabulated quadrupole moment Q (Stone, IAEA, INDC(NDS)-0833, 2021).", "Spin–orbit coupling is left out, which can move the gradients at and beside I. In our tests it moved some heavy elements' by next to nothing, and Bi's in Bi₂Se₃ by over half.", "The remaining notes are on the crystal's structure and ground state.", "The gap in r²SCAN+rVV10 is typically 20 to 30% too narrow, by our tests.", "With spin–orbit coupling a gap in r²SCAN+rVV10 is usually too narrow, so it needn't be nearer the real one than the gap without."], "caution": "The crystal's structure or ground state is in some doubt; see the notes after the results.", "structure": {"cell": {"a": 7.692, "b": 4.463, "c": 9.854, "beta": 91.09}, "sites": [["Ca", "2a", 0, 0, 0], ["N", "4i", 0.0701, 0, 0.5107], ["I", "4i", 0.3383, 0, 0.1808]], "relaxed_in": "r²SCAN+rVV10", "starting_structure": "a calculated one from the Alexandria database"}, "values": {"sites": {"Ca": {"Vzz_1e21_V_per_m2": 0.122, "asymmetry": 0.17, "isotope": "43Ca", "quadrupole_coupling_size_MHz": 0.12, "highest_NQR_line_MHz": 0.026}, "N": {"Vzz_1e21_V_per_m2": -11.5, "asymmetry": 0.0, "isotope": "14N", "quadrupole_coupling_size_MHz": 5.69, "highest_NQR_line_MHz": 4.27}, "I": {"Vzz_1e21_V_per_m2": -1.8, "asymmetry": 0.05, "Vzz_axis": "along c", "isotope": "127I", "quadrupole_coupling_size_MHz": 29.9, "highest_NQR_line_MHz": 8.97}}}, "ground_state": {"method": "r²SCAN+rVV10", "program": "dft", "energy_above_hull_meV_per_atom": 13, "magnetic_order": "none"}, "notes_on_the_results": {"notes": ["By Löwdin's projections, I's p orbital along the axis of Vzz holds 1.82 electrons, and the two across it 1.80 each on average. These counts move charge from anions to cations, so they compare only between sites with like neighbours, and to about 0.03 electron. In our tests an imbalance of under 0.2 electron followed the gradient poorly.", "The remaining notes are on the crystal's structure and ground state.", "The crystal's relaxation moved far from the starting structure."]}, "run_times": {"this_property": ["r²SCAN+rVV10 single point with electric field gradients (5 atoms, 243 k-points): 17 s on 4 vCPUs (Intel Xeon).", "r²SCAN+rVV10 single point (5 atoms, 243 k-points): 22 s on 4 vCPUs (Intel Xeon).", "Together these used 2.6 vCPU-minutes."]}}